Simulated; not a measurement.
{"formula": "Y2Ti2O5Te2", "space_group": "I4/mmm", "property": "plasma frequency and Fermi velocity", "method": {"name": "r²SCAN+rVV10", "program": "The DFT code and BoltzTraP2 26.3.1", "known_error": "In our tests on 28 metals, its plasma frequencies missed the measured ones by 13% in the median and were mostly too high, most of all in the magnets Fe and FeSn, at 1.7 and 2.6 times the measured."}, "notes": ["BoltzTraP2 interpolated the bands from 12839 irreducible k-points. The sums over the Fermi surface are at 300 K, without spin–orbit coupling. The plasma frequency is Drude's, unscreened. All electrons are taken to have one mean free path λ, which isn't calculated. Correlations that make electrons heavier are left out."], "caution": "Some of these results are doubtful; see the notes after them.", "structure": {"cell": {"a": 3.832, "c": 26.764}, "sites": [["Y", "4e", 0, 0, 0.3633], ["Ti", "4e", 0, 0, 0.0671], ["O", "2a", 0, 0, 0], ["O", "8g", 0, 0.5, 0.0836], ["Te", "4e", 0, 0, 0.1928]], "relaxed_in": "r²SCAN+rVV10", "starting_structure": "a calculated one from the Alexandria database"}, "values": {"plasma_frequency_eV": 1.38, "rms_fermi_velocity_1e5_m_per_s": 2.75, "resistivity_times_mean_free_path_1e-16_ohm_m2": 75.6, "lowest_plasma_frequency_eV": 0.05, "highest_plasma_frequency_eV": 1.7, "resistivity_times_mean_free_path_along_best_axis_1e-16_ohm_m2": 50.5, "resistivity_times_mean_free_path_along_worst_axis_1e-16_ohm_m2": null}, "ground_state": {"method": "r²SCAN+rVV10", "program": "dft", "energy_above_hull_meV_per_atom": 56, "magnetic_order": "none"}, "notes_on_the_results": {"notes": ["The plasma frequency is 1.70 eV in the ab plane and 0.05 along c, with a root mean square of 1.38. On their own k-mesh, these sums have 0.17 states per eV and atom at the Fermi level.", "The resistivity times λ is 50.5 × 10⁻¹⁶ Ω m² in the ab plane and 31000 along c, with a harmonic mean of 75.6. A product of over 999 isn't given as a value, since it is only rough, and the k-mesh's noise can make it far too low.", "A plasma frequency under 0.2 eV may be mostly the k-mesh's noise.", "In this method it has few carriers, whose number rests on a slight overlap of the bands, so these figures are only rough.", "The remaining notes are on the crystal's structure and ground state.", "The ground state's bands, in r²SCAN+rVV10, touch or overlap only slightly, and that functional can close a real gap."]}, "run_times": {"this_property": ["r²SCAN+rVV10 single point with band energies, 24 runs (11 atoms, 200 k-points): from 8 s (bands at 119 k-points) to 38 s (bands at 1,605 k-points) on 16 vCPUs (AMD EPYC), summing to 9.7 min.", "BoltzTraP2, band interpolation and Boltzmann transport, 5 runs (11 atoms, 6 bands): from 2 s (51 irreducible k-points) to 23 s (1,872 irreducible k-points) on 4 vCPUs (AMD EPYC), summing to 37 s.", "BoltzTraP2, band interpolation and Boltzmann transport, 2 runs (11 atoms, 6 bands): 3.5 min (5,928 irreducible k-points) and 12 min (12,839 irreducible k-points) on 32 vCPUs.", "Together these used 11 vCPU-hours."]}}